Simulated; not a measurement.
{"film": "Ru", "face": "Ru(0001)", "precursor": "RuOF4", "co_reactants": ["H2"], "about": "A calculated cycle of thermal atomic layer deposition (ALD), in growth on one face of the film itself, so it says nothing of nucleation on another material. Its values are calculated, and use a measurement only where they say so. The precursor and the process may never have been tried, and volatility wasn't calculated. * marks an adsorbed species, (g) a gas and (s) a solid. Formulas show which atoms are joined, and no multiple bonds.", "caveat": "In rev-vdW-DF2's tests of this slab with Cl, CO and an adatom, a finer k-mesh than the energies' moved an energy of adsorption by up to 0.01 eV (0.5%), a wider cell (where the site was the same) by 0.01 eV (0.6%), and more held layers by 0.07 eV (3.3%), where the percentages are of those energies' mean size.", "series": ["Thermal ALD on Ru(0001) with H2, in which the metal's precursor changes", "Thermal ALD on Ru(0001) from RuOF4, in which the co-reactant changes", "Thermal ALD from RuOF4 and H2, in which the film or its face changes"], "conditions": "RuOF4 at 10 Pa for 2 s, then H2 at 100 Pa for 10 s, each followed by 5 s in vacuum.", "method": {"slab": "The slab was cut from the crystal at rev-vdW-DF2's lattice (a = 2.711, c = 4.276 Å), and is 6.4 Å thick, with its lowest 50% of atoms held.", "dft": "Plane-wave PAW DFT in our DFT code. Each adsorbed fragment and each step was calculated alone on a slab about 11 to 14 Å wide. Learned potentials proposed poses and paths, and rev-vdW-DF2 gave the structures and the adsorbates' harmonic vibrations. r²SCAN+rVV10, optB88-vdW and RPBE are single points on those. optB88-vdW is close kin to rev-vdW-DF2, so their agreement shows little. RPBE has no dispersion, and can leave a molecule unbound on those structures, which acts as a false barrier to its landing, so its kinetics means little for bulky precursors.", "network": "The steps were listed by rule: the loss of each ligand, the scissions of small fragments, chosen transfers of H and of ligands, and the ways to volatile products. A step outside that list may be faster. A metal complex or silane that any of our cycles doses is taken only in the pose in which it lands, even where a step makes it on the face. Some have a form that is lower by 0.2 to about 2 eV, so such a step can be far too slow.", "rates": "Harmonic transition-state theory, on the adsorbates' own modes less a saddle's lowest, with those under 50 cm⁻¹ raised to that, and ideal gases with their full entropy. There's no tunnelling, and equivalent paths count once. Diffusion and a molecule's landing in its adsorbed state are assumed to have no barrier. An atom joins or leaves a solid, with no barrier, as a bare adatom. On a flat face a lone one usually lies well above the solid, so the last ligand may leave more easily at a real step or island. A metal atom can also do so with one of the face's O, as at a kink, and in a further run with one halogen. Either can give etching, which may or may not be real. Where DFT's layers of a compound film's own elements, or of Al or Zn, gather into islands, atoms also pass straight between those and the solids, which can speed etching as well as growth, though a step's values are a lone adatom's. Other atoms first have to leave theirs.", "simulation": "Our own mean-field rate equations, with 15 sites a nm² and nothing fitted to measurements, ran from the clean face for up to 100 cycles. Residues can go on building up for thousands, so even a growth that isn't marked as still changing may later fall, or stop. By-products never return, one with a metal, Si or B but no C or H leaves no faster than its vapour pressure in that functional allows (where it isn't also a reactant, and the calculated solids and 100 Pa of O2 can make it up; RPBE's is often many powers of ten above the others', and can give false etching), and the face keeps its structure. In a cycle, residues stay on top and block the face, and a solid that their chemical potentials favour is only noted. The precursor was also run by itself, on the steps that all its cycles on this face share, and once more with its metal's carbides, nitrides, oxides and phosphides free to grow and one atomic layer of the film within reach. Any carbon of its own can also become graphite, with no barrier, in a third such run, and in no other. In those three its own O, and its N except on a nitride, are crowded as its other fragments are. No other solid has a surface of its own, so the model can miss the growth of an oxide that ends a real window. The cycles ended sooner only where they repeated exactly, or were very slow to integrate. Any others are marked as still changing if their deposit varied by over 5% plus 0.005 atoms a nm² in the last 30, unless they swing. A swing's mean can depend on the time steps. Bare foreign adatoms that are under 1e-20 a site name no solid, unless the face also holds islands of them, or bare carbon chains. A gas whose solids weren't calculated is assumed to have another halide's vapour pressure: RuF3 takes RhF3's, RuF4 takes RhF4's, RuOF3 takes MoOF3's, RuOF2 takes MoOF2's and RuOF takes MoOF's. In rev-vdW-DF2 at 300 °C, 37 pairs of one metal's like chlorides, bromides and iodides, of which at least one was under 100 Pa, differed by a mean 0.8 powers of ten (6% of the free energy of vaporisation), and Mo's and Rh's fluorides by up to 4.", "crowding": "A fragment's binding weakens as in DFT's layers of it, or of one with the same two or more atoms other than H, and steeply beyond the densest, which a small cell can make too sharp for a large ligand. Any other, and NH3, is raised by the layer's spreading pressure times its van der Waals footprint, and if it's volatile by at most its binding. Any attraction in DFT's layers is left out, unless single atoms gather into islands. A gas with a calculated vapour pressure counts as volatile above 1e-4 Pa, a sharp switch that can itself start or stop the growth. Only this cycle's own layers lend their curves, so another cycle on this face may crowd the same fragment differently. A molecule that may lie on top of the layer takes almost no room, so one that evaporates slowly can pile up past a layer. A metal complex's saddle is raised as its reactants are, and any other by the mean of its two sides. There are no hydrogen bonds between unlike species, so NH3 and H2O are hindered too much. In 5678 of our rev-vdW-DF2 calculations of a fragment or a saddle in a layer of another, made after this rule was chosen, the mean rise was 0.52 eV, and 0.80 eV by this rule, whose mean error was 0.50 eV (77% of the rises' mean size). 40% of those layers were of O, CO, Cl or F, and 75% on pure metals. A full layer can jam, since a step's products need their whole size in it, which can give a false lack of growth. Growth can be very sensitive to those sizes: making one residue 7% smaller cut one cycle's a hundredfold, and giving fragments that differ only in H their own sizes, in place of one, moved some onsets by over 200 K, in several functionals alike. The model also assumes that H crowds only H, that bare metal atoms crowd only each other, that a co-reactant's own O, N, halogen, Si, B, Al or Zn species crowd only each other (but for O beside a halide or oxide precursor), and that all the rest crowd each other. In DFT's layers those groups do crowd each other. The assumption stands in for a real layer's defects and for reactions on top of it, so the groups' amounts can add up to more than a real face holds. One further run has a single group."}, "checks_against_measurements": ["This model missed our pass mark against published processes (70% of each outcome right, and temperatures within 50 K, better than guessing their median and 75% in order). So did an earlier version, whose cases guided its changes. It ran at its own doses, on flat faces, and is fitted to no case, but wasn't built blind to any. Growth counted, self-limited or not, at any temperature that the paper tried, unless one foreign solid stayed favoured. The figures are rev-vdW-DF2's. Its new cases are too few for a pass. Of 6 processes that grew the metal, it grew it in 3, but all of those are just old cases with one more dose. In 6 that grew an oxide or a nitride, it grew no metal, but nothing else either. For 7 precursors, its temperatures of decomposition were a mean 219 K from the published ones (42% of the absolute temperature; +162 K with its sign), or 120 K (23%; +40 K) if their carbon can become graphite, against 85 K for guessing their median. Many of the published ones are only upper bounds, and one is disputed. On the old cases, which are no test of the changes, it grew the metal in 19 of the 24 that did (RPBE in 4, and rev-vdW-DF2 in 2 if every adsorbate crowds every other), and wrongly in 3 of the 11 that didn't. It was off by 78 K (16%; +58 K) in 18 lowest reported temperatures of growth, against 47 K for guessing, and by 267 K (50%; +255 K) in 8 of decomposition, or 126 K (24%; +37 K) with graphite, against 86 K. Temperatures outside 50 to 650 °C count as those ends, and without graphite 9 of the 15 precursors didn't decompose below 650 °C. Most of the processes that grew the metal burn the ligands of Ru, Rh or Ir, and none confirms the model's growth from a chloride, or of a silicide or an aluminide.", "Against the tabulated enthalpies of 26 whole reactions of 12 precursors (halides, carbonyls and RuO₄), for each molecule of precursor, the mean absolute error was 1.57 eV (47% of the mean size) in rev-vdW-DF2, 1.59 (47%) in r²SCAN+rVV10, 1.94 (57%) in optB88-vdW and 1.76 (52%) in RPBE. Every one was too far uphill in every method, so the methods' spread doesn't show this error. VASP repeated three of them in all but RPBE, and was a further 0.05 to 0.36 eV uphill (2% to 13% of the error). In rev-vdW-DF2, 93 differences between them of over 0.3 eV (5.1 on average) were 15% off, and 95% had the right sign. So rev-vdW-DF2 missed our pass mark (0.5 eV and 15%). For 3 that burn two precursors' ligands, the mean absolute error was 5.53 eV (8.9% of the mean size) in rev-vdW-DF2, 4.46 (7.1%) in r²SCAN+rVV10, 5.67 (9.1%) in optB88-vdW and 4.88 (7.8%) in RPBE. So rev-vdW-DF2 missed our pass mark (the same).", "Against 15 barriers of small molecules on Ru, Rh, Ir and NiAl, derived from measurements (three are those of functionals that match molecular beams, one of them RPBE), the mean absolute error was 0.41 eV (46% of the mean size) in rev-vdW-DF2, 0.50 (55%) in r²SCAN+rVV10, 0.35 (39%) in optB88-vdW and 0.16 (18%) in RPBE. On average rev-vdW-DF2 put the 7 from the gas 0.56 eV (77%) too low, the 5 splittings on the surface 0.29 eV (31%) too low and the 3 recombinations 0.28 eV (22%) too high. In rev-vdW-DF2, 29 differences between them of over 0.2 eV (0.87 on average) were 58% off, and 86% had the right sign. So rev-vdW-DF2 missed our pass mark (0.2 eV and 25%, with differences under 50% off and 85% right in sign). RPBE met it. Trends between faces are barely tested. No measured case had a halogen, a precursor or a large ligand, or was on Mo or a silicide.", "Against 9 binding energies of H, O and small molecules on Ru, Rh and Ir, derived from measurements, the mean absolute error was 0.33 eV (29% of the mean size) in rev-vdW-DF2, 0.49 (43%) in r²SCAN+rVV10, 0.33 (29%) in optB88-vdW and 0.29 (25%) in RPBE. In rev-vdW-DF2, all of them were too strong. RPBE's error is mostly that of NH₃ and two alkanes, which it binds too weakly or not at all. In rev-vdW-DF2, 7 differences between them of over 0.2 eV (0.61 on average) were 25% off, and 100% had the right sign. So rev-vdW-DF2 missed our pass mark (0.2 eV and 25%, with differences under 50% off and 85% right in sign). Trends between faces are barely tested. No measured case had a halogen, a precursor or a large ligand, or was on Mo or a compound."], "this_network": {"fragments": 24, "steps": {"with a saddle": 33, "with no saddle on their lowest proposed path": 1, "dropped, since a fragment of theirs falls apart by itself": 1, "left out for want of a value": 1}, "layers": 4, "left_out": ["RuOF4* + H* → RuOF3* + HF*"]}, "how_steps_are_given": "All are for the bare face, and count from reactants that lie apart, so crowding changes them. A rate is the constant times each reactant's coverage, and a landing's is for one site at its dose's pressure. The bonds and the prefactor are rev-vdW-DF2's, and the prefactor goes with the electronic barrier at 300 °C. The lists of fastest steps rank only scissions, chosen transfers and desorption, and not additions or most other reverse steps, which may be faster.", "cycle": {"simulation": "rev-vdW-DF2's at 375 °C", "outcome": "self-limited growth", "its last cycle's balance for each Ru atom, to two figures, without traces but with side reactions, which an endless supply of gas can make huge": "27 RuOF4(g) + 27 H2(g) → Ru(s) + 23 RuF4(g) + 2.6 RuOF3(g) + 0.062 O2(g) + 24 H2O(g) + 6.6 HF(g)", "doubt": "On a real face they may stay, or react in another way.", "route": "One closed route along that cycle's net flows, for one unit of Ru. Others run beside it, so its net reaction needn't be the balance.", "net": {"reaction": "RuOF4(g) + 3 H2(g) → Ru(s) + H2O(g) + 4 HF(g)", "electronic energy, and free energy at 200, 300 and 400 °C with each gas at 1 bar, in eV": {"rev-vdW-DF2": [-4.72, -5.14, -5.32, -5.49], "r²SCAN+rVV10": [-4.87, -5.29, -5.47, -5.64], "optB88-vdW": [-4.37, -4.78, -4.96, -5.13], "RPBE": [-4.59, -5.01, -5.18, -5.35]}, "agreement": "The functionals agree on the sign at 300 °C, where they differ by up to 0.51 eV, or 10% of its mean size.", "by_other_methods": {"about": "Enthalpy at 298 K, partly from measurement. The gases and the solid's free atoms are in each method, in Gaussians, with rev-vdW-DF2's vibrations. It has no spin–orbit coupling, whose lowering of a heavy atom would put deposition further downhill. No rate or simulation uses it. Against the tabulated enthalpies of 12 reductions of gaseous halides and oxides by H₂, the mean absolute error was 0.46 eV (20% of the mean size) in ωB97M-V, 0.55 (23%) in ωB97M(2) and 0.35 (15%) in CCSD(T). So ωB97M-V missed our pass mark (0.5 eV and 15%). On the 26 reactions by which the slabs' methods were checked, the mean absolute error was 0.72 eV (21% of the mean size) in ωB97M-V, 0.85 (25%) in ωB97M(2) and 0.32 (9.4%) in CCSD(T). On the 3 that burn ligands, the mean absolute error was 1.68 eV (2.7% of the mean size) in ωB97M-V, 1.68 (2.7%) in ωB97M(2) and 0.32 (2.1%) in CCSD(T) (on the 1 that gave a value). No scored case had Rh or Ir.", "enthalpy_at_25_°C_eV": {"CCSD(T)": -6.49, "ωB97M-V": -6.59, "ωB97M(2)": -5.7}}}, "doses": [{"dose": "RuOF4", "sum": "RuOF4(g) → Ru(s) + 4 F* + O*", "steps": [{"step": "RuOF4(g) → RuOF4*", "rev-vdW-DF2": [-4.61, 0.0, 3.8, 3.7, 3.7], "r²SCAN+rVV10": [-5.4, 0.0, 3.8, 3.7, 3.7], "optB88-vdW": [-4.69, 0.0, 3.8, 3.7, 3.7], "RPBE": [-2.98, 0.0, 3.8, 3.7, 3.7]}, {"step": "RuOF4* → RuF4* + O*", "rev-vdW-DF2": [-0.75, 0.06, 12.2, 12.3, 12.3], "r²SCAN+rVV10": [-0.9, 0.02, 12.5, 12.6, 12.6], "optB88-vdW": [-0.83, 0.05, 12.3, 12.4, 12.4], "RPBE": [-0.64, 0.04, 12.3, 12.4, 12.5], "bonds_at_the_saddle": "Ru–O 2.46 Å", "log10_prefactor": 12.8}, {"step": "RuF4* → RuF3* + F*", "rev-vdW-DF2": [-0.51, 0.17, 10.8, 11.1, 11.4], "r²SCAN+rVV10": [-0.37, 0.31, 9.4, 9.9, 10.3], "optB88-vdW": [-0.41, 0.25, 10.0, 10.4, 10.8], "RPBE": [-0.64, 0.02, 12.4, 12.4, 12.5], "bonds_at_the_saddle": "Ru–F 2.14 Å", "log10_prefactor": 12.6}, {"step": "RuF3* → RuF2* + F*", "rev-vdW-DF2": [0.01, 0.43, 8.9, 9.7, 10.3], "r²SCAN+rVV10": [0.03, 0.49, 8.4, 9.3, 9.9], "optB88-vdW": [0.03, 0.44, 8.9, 9.7, 10.2], "RPBE": [-0.04, 0.34, 10.0, 10.6, 11.0], "bonds_at_the_saddle": "Ru–F 2.99 Å", "log10_prefactor": 13.6}, {"step": "RuF2* → RuF* + F*", "rev-vdW-DF2": [-0.41, 0.16, 11.4, 11.7, 11.9], "r²SCAN+rVV10": [-0.42, 0.18, 11.1, 11.5, 11.7], "optB88-vdW": [-0.41, 0.15, 11.5, 11.7, 11.9], "RPBE": [-0.38, 0.15, 11.5, 11.8, 12.0], "bonds_at_the_saddle": "Ru–F 2.54 Å", "log10_prefactor": 13.1}, {"step": "RuF* → Ru* + F*", "rev-vdW-DF2": [0.7, 1.0, 3.1, 4.5], "r²SCAN+rVV10": [0.65, 1.07, 1.5, 3.4, 4.8], "optB88-vdW": [0.68, 1.09, 1.3, 3.3, 4.7], "RPBE": [0.92, 1.28, -0.8, 1.6, 3.2], "bonds_at_the_saddle": "Ru–F 2.66 Å", "log10_prefactor": 12.9}, {"step": "Ru* → Ru(s)", "reaction_energy_eV": {"rev-vdW-DF2": -1.34, "r²SCAN+rVV10": -1.37, "optB88-vdW": -1.26, "RPBE": -1.24}}]}, {"dose": "H2", "sum": "3 H2(g) + 4 F* + O* → H2O(g) + 4 HF(g)", "steps": [{"step": "H2(g) → H2*", "times": "3", "rev-vdW-DF2": [-0.52, 0.0, 5.8, 5.7, 5.7], "r²SCAN+rVV10": [-0.69, 0.0, 5.8, 5.7, 5.7], "optB88-vdW": [-0.44, 0.0, 5.8, 5.7, 5.7], "RPBE": [-0.28, 0.0, 5.8, 5.7, 5.7]}, {"step": "H2* → 2 H*, with no saddle by assumption", "times": "3", "note": "Many starts of H2* fell apart as they relaxed on the learned potential PET-MAD, so the simulation lets it split and rejoin with no saddle, beside any path that has one. DFT didn't test that.", "reaction_energy_eV": {"rev-vdW-DF2": -0.71, "r²SCAN+rVV10": -0.77, "optB88-vdW": -0.67, "RPBE": -0.66}}, {"step": "F* + H* → HF*", "times": "4", "rev-vdW-DF2": [0.79, 1.14, 1.8, 3.9, 5.3], "r²SCAN+rVV10": [0.95, 1.31, 0.1, 2.4, 4.1], "optB88-vdW": [0.78, 1.16, 1.6, 3.7, 5.2], "RPBE": [0.57, 1.05, 2.9, 4.7, 6.1], "bonds_at_the_saddle": "F–H 1.29 Å", "log10_prefactor": 13.9}, {"step": "HF* → HF(g)", "times": "4", "rev-vdW-DF2": [0.22, 0.22, 11.9, 12.2, 12.3], "r²SCAN+rVV10": [0.33, 0.33, 10.7, 11.2, 11.5], "optB88-vdW": [0.23, 0.23, 11.7, 12.0, 12.2], "RPBE": [-0.04, 0.0, 13.0, 13.1, 13.1], "log10_prefactor": 14.1}, {"step": "H* + O* → OH*", "times": "2", "rev-vdW-DF2": [0.73, 1.64, -3.7, -0.7, 1.5], "r²SCAN+rVV10": [0.81, 1.77, -5.1, -1.8, 0.5], "optB88-vdW": [0.7, 1.64, -3.7, -0.7, 1.5], "RPBE": [0.67, 1.62, -3.5, -0.5, 1.6], "bonds_at_the_saddle": "O–H 1.33 Å", "log10_prefactor": 13.8}, {"step": "2 OH* → H2O* + O*", "rev-vdW-DF2": [-0.2, 0.33, 9.9, 10.3, 10.6], "r²SCAN+rVV10": [-0.18, 0.43, 8.9, 9.5, 10.0], "optB88-vdW": [-0.21, 0.33, 9.9, 10.4, 10.7], "RPBE": [-0.39, 0.18, 11.5, 11.7, 11.8], "bonds_at_the_saddle": "O–H 1.30 Å, H–O 1.16 Å", "log10_prefactor": 13.3}, {"step": "H2O* → H2O(g)", "rev-vdW-DF2": [0.61, 0.61, 9.0, 9.9, 10.6], "r²SCAN+rVV10": [0.74, 0.74, 7.6, 8.8, 9.6], "optB88-vdW": [0.61, 0.61, 9.0, 10.0, 10.6], "RPBE": [0.17, 0.17, 13.0, 13.1, 13.1], "log10_prefactor": 15.3}]}]}, "competing_reactions": {"fastest_steps_of_each_reactant_and_ligand": {"RuOF4*": [{"step": "RuOF4* → RuF4* + O*", "values": "as above"}, {"step": "RuOF4* → RuOF3* + F*", "rev-vdW-DF2": [-0.41, 0.25, 10.8, 11.2, 11.5], "r²SCAN+rVV10": [-0.43, 0.31, 10.1, 10.7, 11.1], "optB88-vdW": [-0.43, 0.24, 10.8, 11.3, 11.6], "RPBE": [-0.56, 0.14, 11.9, 12.2, 12.4], "bonds_at_the_saddle": "Ru–F 2.35 Å", "log10_prefactor": 13.4}, {"step": "RuOF4* → RuOF4(g)", "rev-vdW-DF2": [4.61, 4.61, -31.1, -22.7, -16.8], "r²SCAN+rVV10": [5.4, 5.4, -39.6, -29.7, -22.7], "optB88-vdW": [4.69, 4.69, -32.0, -23.4, -17.4], "RPBE": [2.98, 2.98, -13.8, -8.4, -4.6], "log10_prefactor": 17.8}], "H2*": [{"step": "H2* → 2 H*", "rev-vdW-DF2": [-0.71, 0.04, 13.0, 13.1, 13.1], "r²SCAN+rVV10": [-0.77, 0.02, 13.0, 13.1, 13.1], "optB88-vdW": [-0.67, 0.05, 13.0, 13.1, 13.1], "RPBE": [-0.66, 0.04, 13.0, 13.1, 13.1], "bonds_at_the_saddle": "H–H 1.18 Å", "log10_prefactor": 13.4}, {"step": "H2* → H2(g)", "rev-vdW-DF2": [0.52, 0.52, 9.1, 9.9, 10.5], "r²SCAN+rVV10": [0.69, 0.69, 7.3, 8.5, 9.3], "optB88-vdW": [0.44, 0.44, 9.9, 10.6, 11.1], "RPBE": [0.28, 0.28, 11.6, 12.0, 12.3], "log10_prefactor": 14.5}, {"step": "H2* + F* → HF* + H*", "rev-vdW-DF2": [0.08, 0.42, 8.1, 8.8, 9.3], "r²SCAN+rVV10": [0.18, 0.52, 7.0, 7.9, 8.5], "optB88-vdW": [0.11, 0.42, 8.0, 8.8, 9.3], "RPBE": [-0.09, 0.35, 8.8, 9.4, 9.8], "bonds_at_the_saddle": "H–H 1.01 Å, H–F 1.28 Å", "log10_prefactor": 12.5}]}, "the_precursor_alone": {"gases_given_off_less_taken_up_per_nm2": {"RuOF4(g)": -13, "RuF4(g)": 11, "RuOF3(g)": 1.0, "O2(g)": 0.063}, "left_on_each_nm2": {"O*": 12, "F*": 4.1}, "doubt": "On a real face they may stay, or react in another way.", "one_of_its_routes": "RuOF4(g) → RuF4(g) + O*", "steps": [{"step": "RuOF4(g) → RuOF4*", "values": "as above"}, {"step": "RuOF4* → RuF4* + O*", "values": "as above"}, {"step": "RuF4* → RuF4(g)", "rev-vdW-DF2": [4.07, 4.07, -24.4, -17.0, -11.8], "r²SCAN+rVV10": [4.28, 4.28, -26.6, -18.8, -13.4], "optB88-vdW": [4.19, 4.19, -25.6, -18.0, -12.7], "RPBE": [2.42, 2.42, -6.8, -2.5, 0.6], "log10_prefactor": 18.8}]}, "by_thermodynamics": {"about": "Each reactant's most favourable overall reaction by itself or with the film, whatever its rate, among the calculated solids and this network's gases, by rev-vdW-DF2's free energy at 300 °C.", "RuOF4": {"reaction": "1/2 Ru(s) + RuOF4(g) → 1/2 RuO2(s) + RuF4(g)", "electronic energy, and free energy at 200, 300 and 400 °C with each gas at 1 bar, in eV": {"rev-vdW-DF2": [0.01, -0.09, -0.11, -0.13], "r²SCAN+rVV10": [-0.68, -0.78, -0.8, -0.82], "optB88-vdW": [-0.16, -0.26, -0.28, -0.3], "RPBE": [0.09, -0.01, -0.03, -0.05]}, "agreement": "The functionals agree on the sign at 300 °C, where they differ by up to 0.77 eV, or 252% of its mean size."}, "H2": "none"}, "decomposition_in_the_gas": {"method": "Single points in Gaussian bases in our DFT code, on PBE0-D3(BJ) structures, for the single steps that a search with the learned potential OrbMol-v2 found likeliest. Saddles have transition-state theory's rates, and bonds that break without one a ceiling, from rejoining at every collision. The rates are for 10 Pa of the vapour in 100 Pa of N2, and are forward ones alone, so less is lost where the products rejoin. Surfaces, chains and routes of several steps aren't counted, and can be far faster. Against 5 measured rates of silanes' and aluminium alkyls' eliminations at high pressure, the rates were off by a mean factor of 18.1 in ωB97M-V, 19.8 in PBE0-D3(BJ) and 86.0 in r²SCAN-D4. As free-energy barriers, in ωB97M-V, 8 differences between them of over 0.2 eV (0.68 on average) were 29% off, and 100% had the right sign. So ωB97M-V missed our pass mark (tenfold, with differences under 50% off and 85% right in sign). No transition metal's rate was checked, nor the slowing at low pressure. These rates aren't in the simulation.", "RuOF4": {"fastest_at_400_°C": "RuOF4 → RuOF3 + F", "log10 of a ceiling on the calculated channels' forward rate per second at 200, 300 and 400 °C": {"ωB97M-V": [-12.8, -8.1, -4.8], "PBE0-D3(BJ)": [-13.3, -8.5, -5.2], "r²SCAN-D4": [-17.9, -12.1, -8.2], "ωB97M(2)": [-15.1, -9.9, -6.4], "CCSD(T)": [-14.0, -9.0, -5.7]}}, "H2": {"fastest_at_400_°C": "H2 → 2 H", "log10 of a ceiling on the calculated channels' forward rate per second at 200, 300 and 400 °C": {"ωB97M-V": [-39.8, -31.6, -25.8], "PBE0-D3(BJ)": [-38.0, -30.1, -24.5], "r²SCAN-D4": [-39.4, -31.3, -25.6], "ωB97M(2)": [-39.8, -31.6, -25.8], "CCSD(T)": [-40.2, -31.9, -26.1]}}}}, "simulated_growth": {"about": "Simulated every 25 °C. Growth is the metal's atoms a nm² in the last cycle, and counts from 0.15. That deposit may then still be changing, by tenfold or more. What one reactant deposits otherwise is named at about that share, and etching is a net loss of the metal. Such rates assume an endless supply of gas. Self-limited growth needn't be saturated, since the cycle may clear the residues that stop a reactant by itself. A window is where growth is self-limited, the metal's share of the deposit is within 9 at.% of the film's, the precursor doesn't go on depositing with its residues, and no foreign solid is named. One is named only if it's favoured at the end of every dose (in unlimited growth, of the precursor's), among the elements and the incomplete set of compounds, nearly all binary, that were calculated. The face also has to hold over one atom a nm² of each of its foreign elements, even if only in whole ligands, so a solid may be favoured within a window too. Of several, the one that gains most for each of its atoms is named, though another may be more stable. Where the cycles swing, and no solid passes that test in all of them, one that passes it in over half of them is named. All four functionals put every checked deposition from a halide, a carbonyl or RuO4 too far uphill, by about half of its enthalpy's mean size, so a lack of growth, or etching, may be false even where they agree.", "doubt": "That rate is an upper bound, and the pressure can be several powers of ten off, so any etching, onset or end of growth there is unsure.", "rev-vdW-DF2": {"outcomes": {"50 to 125 °C": "no growth of Ru, with solid RuO2 favoured", "150 to 325 °C": "no growth of Ru", "350 to 650 °C": "self-limited growth"}, "°C": [100, 250, 300], "Ru in a cycle": [0.034, 0, 0, 0], "Ru from the precursor alone": [0, 0, 0, 0, 0, 0, 0], "at_325_°C_where_the_cycles_give_no_growth": {"left_on_each_nm2": {"O*": 3.4}, "most_limiting_step": "RuOF* → RuO* + F*, in the dose and purge of RuOF4. Its barrier on the bare face is 0.83 eV. Made ten times faster both ways, it raises the growth a few cycles later from 0.11 to 0.42, the most of 13 tried that pile up no residue."}}, "r²SCAN+rVV10": {"outcomes": {"50 to 150 °C": "no growth of Ru, with solid RuO2 favoured", "175 to 200 °C": "self-limited growth", "225 to 325 °C": "no growth of Ru", "350 to 650 °C": "self-limited growth"}, "°C": [100, 250, 300], "Ru in a cycle": [0, 0.14, 0.94, 0], "Ru from the precursor alone": [0, 0, 0, 0, 0, 0, 0], "at_150_°C_where_the_cycles_give_no_growth": {"most_limiting_step": "H* + O* → OH*, in the dose and purge of H2. Its barrier on the bare face is 1.77 eV. Made ten times faster both ways, it raises the growth a few cycles later from 0.14 to 1.2, the most of 12 tried that pile up no residue."}}, "optB88-vdW": {"outcomes": {"50 to 125 °C": "no growth of Ru, with solid RuO2 favoured", "150 to 175 °C": "self-limited growth", "200 to 325 °C": "no growth of Ru", "350 to 650 °C": "self-limited growth"}, "°C": [100, 250, 300], "Ru in a cycle": [0.73, 0], "Ru from the precursor alone": [0, 0, 0, 0, 0, 0, 0], "earlier_cycles_that_did_grow_where_the_last_doesn't,_if_ten_or_more": {"125 °C": 17}, "at_125_°C_where_the_cycles_give_no_growth": {"left_on_each_nm2": {"O*": 13, "H*": 0.12}, "most_limiting_step": "H* + O* → OH*, in the dose and purge of H2. Its barrier on the bare face is 1.64 eV. Made ten times faster both ways, it raises the growth a few cycles later from 0.15 to 0.85, the most of 12 tried that pile up no residue."}}, "RPBE": {"outcomes": {"50 to 100 °C": "no growth of Ru, with solid RuO2 favoured", "125 to 325 °C": "no growth of Ru", "350 to 650 °C": "etching"}, "°C": [100, 250, 300], "Ru in a cycle": [0, 0, 0, 0, -1.3], "Ru from the precursor alone": [0, 0, 0, 0, 0, -0.017, -1.6], "at_325_°C_where_the_cycles_give_no_growth": {"left_on_each_nm2": {"O*": 3.6}, "most_limiting_step": "RuOF* → RuO* + F*, in the dose and purge of RuOF4. Its barrier on the bare face is 0.98 eV. Made ten times faster both ways, it raises the growth a few cycles later from 0.12 to 0.42, the most of 15 tried that pile up no residue."}}, "rev-vdW-DF2, if every adsorbate crowds every other": {"50 to 275 °C": "no growth of Ru, with solid RuO2 favoured", "300 to 325 °C": "no growth of Ru", "350 to 650 °C": "self-limited growth"}, "rev-vdW-DF2, if a metal atom can join or leave the film with one halogen, as at a kink": {"50 to 125 °C": "no growth of Ru, with solid RuO2 favoured", "150 °C": "no growth of Ru", "175 to 475 °C": "self-limited growth", "500 to 650 °C": "etching"}}, "one_simulated_cycle": {"about": "Only the largest amounts are given.", "doses": [{"dose": "RuOF4", "gases_given_off_less_taken_up": {"RuOF4(g)": -11, "RuF4(g)": 9.7, "RuOF3(g)": 1.1, "O2(g)": 0.026}, "left_after_its_purge": {"O*": 13, "F*": 2.8}}, {"dose": "H2", "gases_given_off_less_taken_up": {"H2(g)": -11, "HF(g)": 2.8}, "left_after_its_purge": {"O*": 2.9}}]}, "simulated_window_up_to_400_°C": {"RPBE": "none", "rev-vdW-DF2, if a metal atom can join or leave the film with one halogen, as at a kink": "175 to 400 °C", "caveat": "Within rev-vdW-DF2's window, a long dose of the precursor by itself favours solid RuO2. It might go on decomposing on that solid, which the model can't show, so a real window may end far lower.", "solids_within_a_cycle": "The model keeps such atoms on top, for another dose to remove, so a real film may be less pure, or that solid."}}